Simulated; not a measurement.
{"formula": "C19H13BrO3S", "space_group": "P-1", "property": "Bader charges", "method": {"name": "r²SCAN+rVV10, with Bader's analysis of the density", "program": "our DFT code", "known_error": "In our tests on over 100 crystals, our DFT code's and VASP's mean charges of an element differed by 0.01 e in the median, and by about 0.3 e at most, in perchlorates, where our DFT code's match a calculation with all the electrons."}, "notes": ["Sites are numbered by element in the order of the structure's list, and are given only where an element's atoms differ by 0.05 e or more.", "A Bader charge is not an oxidation state: in a salt it's usually smaller, and in an alloy it also counts how the atoms share the space.", "Our own script averages the atoms' charges, and gives any maximum of the density on a bond between two like atoms of a non-metal or metalloid to those atoms.", "The remaining notes are on the crystal's structure and ground state.", "In a crystal of molecules, the gap in r²SCAN+rVV10 was typically 35 to 45% narrower than by G₀W₀ in our tests."], "values": {"mean_charges_e": {"C": 0.02, "H": 0.08, "O": -1.31, "S": 2.67, "Br": -0.12}, "charges_of_unlike_sites_e": {"C1": -0.02, "C2": -0.02, "C3": -0.22, "C4": -0.02, "C5": -0.13, "C6": 0.0, "C7": -0.03, "C8": 0.02, "C9": -0.01, "C10": -0.03, "C11": 0.0, "C12": 0.03, "C13": 0.0, "C14": 0.02, "C15": -0.19, "C16": 0.01, "C17": 0.43, "C18": 0.49, "C19": 0.0, "O1": -1.38, "O2": -1.38, "O3": -1.16}, "mean_basin_volumes_Å3": {"C": 10.5, "H": 6.3, "O": 17.0, "S": 6.9, "Br": 35.1}}, "structure": {"cell": {"a": 7.837, "b": 7.852, "c": 12.946, "alpha": 107.21, "beta": 93.37, "gamma": 92.21}, "sites": [["C", "2i", 0.0043, 0.2269, 0.0968], ["C", "2i", 0.0361, 0.5503, 0.1474], ["C", "2i", 0.1038, 0.3859, 0.1386], ["C", "2i", 0.1342, 0.4453, 0.8879], ["C", "2i", 0.1366, 0.7962, 0.6019], ["C", "2i", 0.1515, 0.7976, 0.4949], ["C", "2i", 0.1659, 0.7671, 0.9373], ["C", "2i", 0.182, 0.6546, 0.6364], ["C", "2i", 0.2116, 0.6514, 0.4215], ["C", "2i", 0.2345, 0.6034, 0.9308], ["C", "2i", 0.2444, 0.5034, 0.5623], ["C", "2i", 0.258, 0.5001, 0.4516], ["C", "2i", 0.2943, 0.3592, 0.5999], ["C", "2i", 0.3205, 0.343, 0.3807], ["C", "2i", 0.3538, 0.2744, 0.267], ["C", "2i", 0.3572, 0.2105, 0.5317], ["C", "2i", 0.3667, 0.2081, 0.4242], ["C", "2i", 0.4174, 0.1081, 0.2518], ["C", "2i", 0.4837, 0.97, 0.1617], ["H", "2i", 0.0599, 0.1005, 0.0912], ["H", "2i", 0.1181, 0.6714, 0.1777], ["H", "2i", 0.1173, 0.9125, 0.4701], ["H", "2i", 0.1887, 0.319, 0.8842], ["H", "2i", 0.1715, 0.6556, 0.7196], ["H", "2i", 0.2277, 0.6557, 0.34], ["H", "2i", 0.2451, 0.8901, 0.9685], ["H", "2i", 0.2843, 0.3701, 0.6846], ["H", "2i", 0.3665, 0.5997, 0.9591], ["H", "2i", 0.3988, 0.1006, 0.5595], ["H", "2i", 0.3774, 0.0317, 0.8239], ["H", "2i", 0.4574, 0.9956, 0.085], ["H", "2i", 0.43, 0.8381, 0.159], ["O", "2i", 0.3826, 0.2518, 0.0654], ["O", "2i", 0.4027, 0.554, 0.1998], ["O", "2i", 0.4251, 0.068, 0.3469], ["S", "2i", 0.3267, 0.3737, 0.1635], ["Br", "2i", 0.0531, 1.0011, 0.702]], "relaxed_in": "r²SCAN+rVV10", "starting_structure": "a measured one from the Crystallography Open Database"}, "ground_state": {"method": "r²SCAN+rVV10", "program": "our DFT code", "energy_above_hull_meV_per_atom": 237, "magnetic_order": "none"}, "run_times": {"this_property": ["Our DFT code, r²SCAN+rVV10 single point with Bader charges (74 atoms, 60 k-points): 54 s on 16 vCPUs (Intel Xeon)."]}}